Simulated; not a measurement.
{"formula": "ZrTi2Rh4As4", "space_group": "Pm", "property": "relaxed structure and formation energy", "method": {"name": "r²SCAN", "program": "dft", "known_error": "On compounds other than oxides and halides in our tests, it missed measured formation enthalpies by 0.06 eV per atom and volumes by 1.6% on average. Its competing phases and elements may have used any of our builds. Put on one zero, their energies agreed within 0.13 meV per atom in nine of ten, but about one magnetic run in fifty ended in another state."}, "notes": ["A learned potential took the relaxation's first steps, and DFT finished it. No distortion of lower symmetry was looked for, except any that an order of spins or orbitals brings, so the crystal may be unstable against one.", "The hull is built from a list of measured and predicted phases of these elements, in the same method. Most of those were relaxed by a learned potential and then loosely by DFT, which in a few left the potential's cell as it was.", "In our tests the cohesive energies of 22 transition metals missed by 0.4 eV per atom on average, and a compound carries its elements' errors in proportion.", "The states at the Fermi level are averaged over about 0.1 eV.", "A label such as Ti1 counts that element's sites, in the structure's order.", "Our list of phases has no other structure of this formula, so none was compared."], "structure": {"cell": {"a": 6.256, "b": 3.934, "c": 7.389, "beta": 90.68}, "sites": [["Zr", "1a", 0, 0, 0], ["Ti", "1b", 0.0681, 0.5, 0.6281], ["Ti", "1b", 0.5547, 0.5, 0.486], ["Rh", "1a", 0.3611, 0, 0.7414], ["Rh", "1a", 0.8771, 0, 0.3728], ["Rh", "1b", 0.1644, 0.5, 0.2592], ["Rh", "1b", 0.6851, 0.5, 0.8612], ["As", "1a", 0.2822, 0, 0.4159], ["As", "1a", 0.7626, 0, 0.6812], ["As", "1b", 0.3068, 0.5, 0.9429], ["As", "1b", 0.7579, 0.5, 0.1906]], "relaxed_in": "r²SCAN", "before_relaxation": {"source": "a calculated one from the Open Quantum Materials Database", "space_group": "Pm", "cell": {"a": 6.268, "b": 3.946, "c": 7.457, "beta": 90.54}, "sites": [["Zr", "1a", 0, 0, 0], ["Ti", "1b", 0.07, 0.5, 0.6272], ["Ti", "1b", 0.5569, 0.5, 0.4905], ["Rh", "1a", 0.3631, 0, 0.7414], ["Rh", "1a", 0.8783, 0, 0.3734], ["Rh", "1b", 0.1664, 0.5, 0.2587], ["Rh", "1b", 0.6865, 0.5, 0.8639], ["As", "1a", 0.2879, 0, 0.4152], ["As", "1a", 0.7658, 0, 0.6816], ["As", "1b", 0.3073, 0.5, 0.9427], ["As", "1b", 0.7564, 0.5, 0.1923]]}}, "values": {"formation_energy_eV_per_atom": -0.862, "energy_above_hull_meV_per_atom": 108, "cohesive_energy_eV_per_atom": 5.25, "band_gap_eV": 0.0, "states_at_fermi_level_per_eV_per_atom": 0.7, "unenhanced_sommerfeld_coefficient_mJ_per_K2_per_mol_of_atoms": 1.66, "density_g_per_cm3": 8.2, "volume_Å3_per_atom": 16.53, "magnetic_order": "none", "dimensions_of_bonding": 3, "is_polar": true, "nearest_neighbours_Å": {"Rh–As": 2.39, "Ti–As": 2.54, "Zr–As": 2.77}, "neighbours": {"Zr": "5 As (1 at 2.77, 2 at 2.78 and 2 at 2.86 Å), 6 Rh at 2.87 to 2.98 Å and 2 Ti at 3.41 Å [1 more As at 3.53 Å]", "Ti1": "5 As (1 at 2.75, 2 at 2.77 and 2 at 2.86 Å), 6 Rh (1 at 2.80, 2 at 2.81 and 3 at 2.97 Å), 2 Ti at 3.23 and 3.37 Å and 2 Zr at 3.41 Å", "Ti2": "5 As (1 at 2.54, 2 at 2.65 and 2 at 2.76 Å), 6 Rh at 2.88 to 2.99 Å and 2 Ti at 3.23 and 3.37 Å", "Rh1 and Rh2": "4 As at 2.40 to 2.56 Å, 4 Ti at 2.81 to 2.99 Å, 2 Rh at 2.80 to 2.95 Å and 1 Zr at 2.87 to 2.98 Å", "Rh3": "4 As (2 at 2.39, 1 at 2.51 and 1 at 2.59 Å), 2 Ti at 2.80 and 2.94 Å, 2 Rh at 2.80 Å and 2 Zr at 2.92 Å [RhAs₄ tetrahedron, angles 100 to 113°]", "Rh4": "4 As (2 at 2.43, 1 at 2.45 and 1 at 2.47 Å), 2 Ti at 2.88 and 2.97 Å, 2 Rh at 2.95 Å and 2 Zr at 2.96 Å", "As1": "4 Rh (2 at 2.39, 1 at 2.45 and 1 at 2.55 Å) and 4 Ti (2 at 2.65 and 2 at 2.86 Å)", "As2": "4 Rh (1 at 2.40, 2 at 2.43 and 1 at 2.56 Å), 4 Ti (2 at 2.76 and 2 at 2.77 Å) and 1 Zr at 2.77 Å", "As3 and As4": "4 Rh at 2.45 to 2.59 Å, 1 Ti at 2.54 to 2.75 Å and 2 Zr at 2.78 to 2.86 Å"}, "shortest_distances_of_other_pairs_Å": {"Zr–Zr": 3.93}, "lowest_mixture_of_other_formulas": [{"formula": "TiRhAs", "space_group": "F-43m", "share_of_atoms": 0.545, "formation_energy_eV_per_atom": -1.013, "structure_is_from": "OQMD"}, {"formula": "ZrRhAs", "space_group": "Pnma", "share_of_atoms": 0.273, "formation_energy_eV_per_atom": -1.164, "structure_is_by_analogy": true}, {"formula": "RhAs2", "space_group": "P2_1/c", "share_of_atoms": 0.091, "formation_energy_eV_per_atom": -0.568, "structure_is_from": "the Materials Project"}, {"formula": "Rh2As", "space_group": "Fm-3m", "share_of_atoms": 0.091, "formation_energy_eV_per_atom": -0.525, "structure_is_from": "the Materials Project"}], "energy_above_that_mixture_meV_per_atom": 108}, "notes_on_the_results": {"notes": ["Through its 5 As, Zr shares edges with 2 Zr, 2 Ti and 6 Rh, and corners with 4 Ti and 8 Rh. Through its 5 As, Ti1 shares edges with 2 Zr, 4 Ti and 6 Rh, and corners with 4 Ti (Ti–As–Ti 135 to 139°) and 8 Rh. Through its 5 As, Ti2 shares edges with 4 Ti and 6 Rh, and corners with 4 Zr, 4 Ti (Ti–As–Ti 135 to 139°) and 8 Rh. Through their 4 As, Rh1 and Rh2 each share edges with 1 Zr, 4 Ti and 2 Rh, and corners with 3 Zr, 2 Ti and 8 Rh (Rh–As–Rh 104 to 127°). Through its 4 As, Rh3 shares edges with 2 Zr, 2 Ti and 2 Rh, and corners with 6 Ti and 8 Rh (Rh–As–Rh 110 to 127°). Through its 4 As, Rh4 shares edges with 2 Zr, 2 Ti and 2 Rh, and corners with 2 Zr, 6 Ti and 8 Rh (Rh–As–Rh 108 to 126°).", "The formation energy is relative to ω-Zr (lower in r²SCAN than its usual form), ω-Ti (lower in r²SCAN than its usual form), fcc Rh and black As (not its usual form).", "The TiRhAs in the mixture lies 53 meV per atom below a measured form, which is in space group Pnma (COD 1008991).", "No lower state came from starting with parallel or opposed spins. The first, coarse run had moments, which died in the relaxation."]}, "run_times": {"relaxation_and_ground_state": ["The learned potential PET-MAD, first guess at the structure, which DFT may not use (11 atoms): 13 s on 4 vCPUs (AMD EPYC).", "r²SCAN single point, 4 runs (11 atoms): from 13 s (192 k-points, light settings) to 31 s (54 k-points, spin-polarised) on 4 vCPUs, summing to 78 s.", "r²SCAN single point, 8 runs: from 10 s (11 atoms, 192 k-points, spin-polarised, light settings) to 54 s (22 atoms, 96 k-points, spin-polarised, light settings) on 16 vCPUs, summing to 3.1 min.", "r²SCAN relaxation, 2 runs (11 atoms, 210 k-points, spin-polarised): 30 s (7 steps) and 63 s (8 steps) on 16 vCPUs.", "r²SCAN single point with band energies (11 atoms, 240 k-points, bands at 343 k-points): 34 s on 16 vCPUs (Intel Xeon).", "Together these used 90 vCPU-minutes."]}}